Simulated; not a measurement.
{"formula": "Ti2Co2Au", "space_group": "P4/mbm", "property": "plasma frequency and Fermi velocity", "method": {"name": "r²SCAN", "program": "The DFT code and BoltzTraP2 26.3.1", "known_error": "In our tests on 28 metals, its plasma frequencies missed the measured ones by 13% in the median and were mostly too high, most of all in the magnets Fe and FeSn, at 1.7 and 2.6 times the measured."}, "notes": ["BoltzTraP2 interpolated the bands from 648 irreducible k-points. The sums over the Fermi surface are at 300 K, without spin–orbit coupling. The plasma frequency is Drude's, unscreened. All electrons are taken to have one mean free path λ, which isn't calculated. Correlations that make electrons heavier are left out.", "These are the figures of the magnetic order that is given, and can change much with that order.", "The remaining notes are on the crystal's structure and ground state.", "r²SCAN puts the magnetic metals Cr, Fe and Co too low in energy beside many of their compounds, so one that has been made can seem unstable, most of all where that element is among its competing phases.", "r²SCAN can give a metal moments that are too large, or that the real one lacks, and can choose the wrong order."], "structure": {"cell": {"a": 6.86, "c": 2.92}, "sites": [["Ti", "4g", 0.1636, 0.6636, 0], ["Co", "4h", 0.3679, 0.8679, 0.5], ["Au", "2b", 0, 0, 0.5]], "relaxed_in": "r²SCAN", "starting_structure": "a calculated one from the Open Quantum Materials Database"}, "values": {"plasma_frequency_eV": 2.71, "rms_fermi_velocity_1e5_m_per_s": 2.55, "resistivity_times_mean_free_path_1e-16_ohm_m2": 18.5, "lowest_plasma_frequency_eV": 2.5, "highest_plasma_frequency_eV": 3.07, "resistivity_times_mean_free_path_along_best_axis_1e-16_ohm_m2": 14.9, "resistivity_times_mean_free_path_along_worst_axis_1e-16_ohm_m2": 21.1}, "ground_state": {"method": "r²SCAN", "program": "dft", "energy_above_hull_meV_per_atom": 83, "magnetic_order": "antiferromagnetic"}, "notes_on_the_results": {"notes": ["The plasma frequency is 2.50 eV in the ab plane and 3.07 along c, with a root mean square of 2.71. On their own k-mesh, these sums have 0.59 states per eV and atom at the Fermi level.", "The resistivity times λ is 21.1 × 10⁻¹⁶ Ω m² in the ab plane and 14.9 along c, with a harmonic mean of 18.5."]}, "run_times": {"this_property": ["r²SCAN single point with band energies, 6 runs (10 atoms, 600 k-points, spin-polarised): from 22 s (bands at 99 k-points) to 38 s (bands at 320 k-points) on 16 vCPUs (AMD EPYC), summing to 3.0 min.", "BoltzTraP2, band interpolation and Boltzmann transport, 3 runs (10 atoms, 16 bands): from 4 s (99 irreducible k-points) to 6 s (648 irreducible k-points) on 4 vCPUs (Intel Xeon), summing to 15 s.", "Together these used 48 vCPU-minutes."]}}